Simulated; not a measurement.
{"formula": "La2Cu5Au5", "space_group": "Pmmm", "property": "electric field gradients and quadrupole couplings", "method": {"name": "r²SCAN", "program": "dft", "known_error": "These runs use's own PAW data, which differ from the ground state's."}, "notes": ["The gradients are for atoms at rest. Vzz is the tensor's principal value of largest size. A coupling is the size of eQVzz/h, for the isotope's tabulated quadrupole moment Q (Stone, IAEA, INDC(NDS)-0833, 2021). A site's number counts its element's sites in the structure's order.", "Spin–orbit coupling is left out, which can move the gradients at and beside Au. In our tests it moved some heavy elements' by next to nothing, and Bi's in Bi₂Se₃ by over half."], "structure": {"cell": {"a": 4.351, "b": 5.284, "c": 9.606}, "sites": [["La", "1a", 0, 0, 0], ["La", "1g", 0, 0.5, 0.5], ["Cu", "1d", 0.5, 0, 0.5], ["Cu", "4v", 0.5, 0.2488, 0.2595], ["Au", "1f", 0.5, 0.5, 0], ["Au", "2q", 0, 0, 0.333], ["Au", "2r", 0, 0.5, 0.1825]], "relaxed_in": "r²SCAN", "starting_structure": "a calculated one from the Alexandria database"}, "values": {"sites": {"La1": {"Vzz_1e21_V_per_m2": 17.2, "asymmetry": 0.08, "isotope": "139La", "quadrupole_coupling_size_MHz": 85.5, "highest_NQR_line_MHz": 18.3}, "La2": {"Vzz_1e21_V_per_m2": 18.9, "asymmetry": 0.13, "isotope": "139La", "quadrupole_coupling_size_MHz": 94.2, "highest_NQR_line_MHz": 20.1}, "Cu1": {"Vzz_1e21_V_per_m2": 5.68, "asymmetry": 0.36, "isotope": "63Cu", "quadrupole_coupling_size_MHz": 30.2, "highest_NQR_line_MHz": 15.4}, "Cu2": {"Vzz_1e21_V_per_m2": 5.69, "asymmetry": 0.1, "isotope": "63Cu", "quadrupole_coupling_size_MHz": 30.3, "highest_NQR_line_MHz": 15.2}, "Au1": {"Vzz_1e21_V_per_m2": 29.4, "asymmetry": 0.3, "Vzz_axis": "along b", "isotope": "197Au", "quadrupole_coupling_size_MHz": 389, "highest_NQR_line_MHz": 197}, "Au2": {"Vzz_1e21_V_per_m2": -17.9, "asymmetry": 0.22, "Vzz_axis": "along a", "isotope": "197Au", "quadrupole_coupling_size_MHz": 237, "highest_NQR_line_MHz": 119}, "Au3": {"Vzz_1e21_V_per_m2": -17.0, "asymmetry": 0.65, "Vzz_axis": "along a", "isotope": "197Au", "quadrupole_coupling_size_MHz": 225, "highest_NQR_line_MHz": 120}}}, "ground_state": {"method": "r²SCAN", "program": "dft", "energy_above_hull_meV_per_atom": 78, "magnetic_order": "none"}, "notes_on_the_results": {"notes": ["By Löwdin's projections in the DFT code, Au1's d orbitals hold 9.70 electrons, and dxy + dx²−y² − (dxz + dyz)/2 − dz² is 0.00, with z along the axis of Vzz; Au2's d orbitals hold 9.65 electrons, and dxy + dx²−y² − (dxz + dyz)/2 − dz² is 0.00, with z along the axis of Vzz; Au3's d orbitals hold 9.65 electrons, and dxy + dx²−y² − (dxz + dyz)/2 − dz² is 0.00, with z along the axis of Vzz. These counts move charge from anions to cations, so they compare only between sites with like neighbours, and to about 0.03 electron. A positive imbalance makes Vzz more positive, but uneven p orbitals, which aren't counted, often outweigh it.", "The gradient at Au1, Au2 and Au3 is less sure than the known error says. Those of linear gold(I) were 11 to 38% too small, and those of square-planar gold(III) up to 1.9 mm/s off, most of all where the measured one is near zero.", "At La1, La2, Cu1 and Cu2, a coarser mesh of k-points may change the gradient by up to a quarter, or by 0.04 × 10²¹ V/m² where it is small."]}, "run_times": {"this_property": ["r²SCAN single point with electric field gradients (12 atoms, 880 k-points): 3.4 min on 4 vCPUs (Intel Xeon).", "r²SCAN single point with electric field gradients on a coarser k-mesh as a check (12 atoms, 432 k-points): 45 s on 4 vCPUs (Intel Xeon).", "r²SCAN single point (12 atoms, 432 k-points): 19 s on 16 vCPUs (Intel Xeon).", "Together these used 22 vCPU-minutes."]}}